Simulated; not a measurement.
{"formula": "BaLa4Cr4TiO15", "space_group": "C2/c", "property": "refractive index and optical absorption", "method": {"name": "r²SCAN+U by independent particles, moved to HSE06's gap, without excitons, local fields, phonons or spin–orbit coupling", "program": "dft", "known_error": "We have no test on magnets, and in our tests on 54 other crystals with direct gaps over 1.2 eV, it missed the refractive index measured below the gap by 3% on average."}, "notes": ["In a magnet one shift for all transitions is crude, and those within an ion's own shell, which colour many such crystals, are missing. r²SCAN+U misplaces the f levels of La, so the transitions from or to them are unreliable.", "The onsets share the error of HSE06's gap. In our tests on 44 magnetic insulators of 3d metals, HSE06 missed the measured gap, mostly an edge of absorption, by 0.7 eV on average, and was usually too wide.", "The remaining notes are on the crystal's structure and ground state.", "In our tests on oxides, the gap in r²SCAN with a U missed measured ones by 0.5 eV on average, and was about as often too wide as too narrow.", "r²SCAN+U can choose the wrong magnetic order, or give one to a crystal that really has none."], "structure": {"cell": {"a": 9.548, "b": 27.598, "c": 5.518, "beta": 124.76}, "sites": [["Ba", "4e", 0, 0.2497, 0.25], ["La", "4e", 0, 0.0502, 0.25], ["La", "4e", 0, 0.4494, 0.25], ["La", "4e", 0, 0.6481, 0.25], ["La", "4e", 0, 0.8509, 0.25], ["Cr", "8f", 0.2494, 0.4507, 0.9994], ["Cr", "8f", 0.2487, 0.1487, 0.4943], ["Ti", "4c", 0.25, 0.25, 0], ["O", "4e", 0, 0.1516, 0.25], ["O", "4e", 0, 0.3596, 0.25], ["O", "4e", 0, 0.5592, 0.25], ["O", "4e", 0, 0.7564, 0.25], ["O", "4e", 0, 0.9593, 0.25], ["O", "8f", 0.2277, 0.4916, 0.6858], ["O", "8f", 0.2307, 0.1069, 0.1882], ["O", "8f", 0.2324, 0.0915, 0.6934], ["O", "8f", 0.2366, 0.297, 0.7284], ["O", "8f", 0.2366, 0.3071, 0.2041]], "relaxed_in": "r²SCAN+U (U = 1 eV on Cr and 1.4 eV on Ti)", "starting_structure": "a calculated one from the Materials Project"}, "values": {"refractive_index_at_long_wavelengths": 2.23, "electronic_permittivity": 4.96, "refractive_index_at_589_nm": 2.29, "refractive_index_at_589_nm_by_polarisation": {"at 17° from a": 2.27, "at 51° from c": 2.3, "along b": 2.31}, "birefringence_at_long_wavelengths": 0.029, "birefringence_at_589_nm": 0.034, "abbe_number": 25, "onset_of_direct_absorption_at_1_per_μm_eV": 3.55, "onset_above_band_gap_eV": 0.13, "onset_of_direct_absorption_at_10_per_μm_eV": 4.09, "direct_absorption_at_589_nm_per_μm": 0, "efficiency_of_an_ideal_solar_cell_0.5_μm_thick_by_direct_absorption_percent": 1.2}, "ground_state": {"method": "r²SCAN+U", "program": "dft", "energy_above_hull_meV_per_atom": 12, "magnetic_order": "antiferromagnetic"}, "notes_on_the_results": {"notes": ["Every transition is moved up by 1.17 eV, which makes the least direct gap 3.42 eV, as in HSE06. That is also its band gap. The calculated cell, of 100 atoms, is nearly 10 copies of a smaller one, whose bands it folds together, so the least direct gap here may be an indirect gap of that smaller cell.", "The transition across r²SCAN+U's least direct gap is weak: its Kane energy 2|p|²/m is 0.01 eV, as a mean over polarisations. Several states lie at each end, and the Kane energy is summed over those at one end. The first transition at that point whose mean Kane energy is 1 eV or more lies 2.12 eV higher.", "Some polarisation reaches 1 per μm at 3.53 eV, and at 3.68 eV all of them do, a spread of 0.15 eV. The first polarisation lies along b and the last perpendicular to the bc plane, 90° apart.", "Up to 10 eV, the mean ε₂, smoothed by 0.1 eV, has peaks of 1.1 at 4.1 eV, 6.2 at 7.1 eV and 6.1 at 8.7 eV."]}, "run_times": {"this_property": ["HSE06 single point with band energies (100 atoms, 6 k-points, bands at 3 k-points, spin-polarised): 4.2 min on 32 vCPUs (AMD EPYC).", "r²SCAN+U single point with independent-particle optics (100 atoms, 30 k-points, 1,004 bands, k·p interpolation between the k-points, spin-polarised): 13 min on 16 vCPUs (AMD EPYC).", "r²SCAN+U single point with independent-particle optics (100 atoms, 30 k-points, 1 k-point for the optics, 446 empty bands, spin-polarised): 12 min on 32 vCPUs (Intel Xeon).", "Together these used 12 vCPU-hours."]}}